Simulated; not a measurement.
{"step": "cyclo[C(CHC)CCCHCH]* → CCHCHC(C)CHC*", "face": "Ir(111)", "about": "Part of a network of reactions for the thermal atomic layer deposition of Ir on itself. The slab was cut from the crystal at rev-vdW-DF2's lattice (a = 3.859 Å), and is 11.1 Å thick, with its lowest 67% of atoms held. In rev-vdW-DF2's tests of this slab with Cl, CO and an adatom, a finer k-mesh than the energies' moved an energy of adsorption by up to 0.02 eV (1.0%), a wider cell (where the site was the same) by 0.05 eV (2.3%), and more held layers by 0.06 eV (2.9%), where the percentages are of those energies' mean size.", "method": "Plane-wave PAW DFT in our DFT code. rev-vdW-DF2 made the structures and vibrations, from starts that learned potentials proposed, and r²SCAN+rVV10, optB88-vdW and RPBE are single points on those structures. optB88-vdW is close kin to rev-vdW-DF2, so their agreement shows little, and RPBE has no dispersion, so it binds large fragments too weakly. A star marks what is adsorbed. Each fragment is alone in its cell on a clean face, where a film that grows is crowded and rough. Energies are electronic, with no zero-point energy unless they say so. The slab is Ir96, with its lowest 64 atoms held, in a cell of 1.03 nm² by 30 Å, with a dipole correction. Its k-mesh is 2×2 shifted for structures and 3×3 shifted for energies, which are extrapolated from a Gaussian smearing of 0.2 eV. Each energy had a search for lower electronic states. rev-vdW-DF2's also tested for a magnet, and the other methods have spin only where it found one. Wavenumbers are with the slab held still, so by the reduced mass the stretch of a bond to one of its atoms is too low, by up to about half where that atom is much the lighter. Reactants and products are each at their lowest found, and apart, from runs that aren't among those timed here. Atoms count as bonded within 1.22 times the sum of their covalent radii plus 0.1 Å, and hollows of different stacking aren't told apart.", "search": "The learned potential PET-MAD began 18 scans and 40 guesses with the bonds half made, and refined the lowest, which it also tried at 24 other places. Another learned potential climbed from 32 copies of the lowest tops. DFT tried 1 of the lowest paths, and a lower one may exist. Moves between sites and conformers are taken to be faster than the step. One calculator jumped between all these structures, which is the likely cause of any warning on its trajectory's energy.", "known_errors": ["Against 15 barriers of small molecules on Ru, Rh, Ir and NiAl, derived from measurements (three are those of functionals that match molecular beams, one of them RPBE), the mean absolute error was 0.41 eV (46% of the mean size) in rev-vdW-DF2, 0.50 (55%) in r²SCAN+rVV10, 0.35 (39%) in optB88-vdW and 0.16 (18%) in RPBE. On average rev-vdW-DF2 put the 7 from the gas 0.56 eV (77%) too low, the 5 splittings on the surface 0.29 eV (31%) too low and the 3 recombinations 0.28 eV (22%) too high. In rev-vdW-DF2, 29 differences between them of over 0.2 eV (0.87 on average) were 58% off, and 86% had the right sign. So rev-vdW-DF2 missed our pass mark (0.2 eV and 25%, with differences under 50% off and 85% right in sign). RPBE met it. Trends between faces are barely tested. No measured case had a halogen, a precursor or a large ligand, or was on Mo or a silicide.", "A random 162 steps were searched again on PET-MAD alone, about three times as hard and from another seed. In rev-vdW-DF2 its top was over 0.1 eV lower (about 14% of a typical barrier) in 24, and that much higher in 11. Only 10 of the lower ones were converged saddles that lead to the products, and those were at most 0.5 eV lower.", "As a test of the program alone, VASP made r²SCAN+rVV10 single points on the same structures for 1099 steps of smaller fragments without spin. Its barriers differed from our DFT code's by a mean 0.004 eV (0.6% of their mean size), and by at most 0.03."], "outcome": "The top is a saddle that was converged on DFT's forces, with a negative curvature along its mode. DFT relaxations from its two sides gave the structures before and after it. Those could stop at 0.05 eV/Å, so either may be a shelf and no true minimum. It's the highest point of a path of several stages, not all of which DFT followed. This stage only stretches the bond past its limit, and the step then ends over a later saddle, 0.09 eV lower in rev-vdW-DF2.", "top_above_the_reactants_eV": {"rev-vdW-DF2": 0.18, "r²SCAN+rVV10": 0.16, "optB88-vdW": 0.26, "RPBE": 0.26, "range": "0.10 eV, 47% of their mean size (0.10 eV without RPBE)"}, "reaction_energy_eV": {"rev-vdW-DF2": -0.96, "r²SCAN+rVV10": -1.16, "optB88-vdW": -0.8, "RPBE": -0.69, "range": "0.47 eV, 52% of their mean size (0.36 eV without RPBE)", "signs": "agree"}, "rates": {"about": "By transition-state theory, at kT/h over the highest in free energy of the top and the two sides, with no tunnelling, diffusion or count of equivalent paths. Where two fragments meet, a constant is per site, and is to be multiplied by both coverages. The adsorbate's atoms vibrate harmonically on a rigid slab, with imaginary modes and those under 50 cm⁻¹ raised to that, which understates the entropy of what is loosely bound.", "°C": [200, 300, 400], "forward": {"rev-vdW-DF2_zero_point_change_to_the_top_eV": -0.07, "rev-vdW-DF2_prefactor_over_the_top_at_300_°C_per_s": "4.7e+12", "log10_rate_constant_per_s": {"rev-vdW-DF2": [11.5, 11.8, 12.0], "r²SCAN+rVV10": [11.7, 11.9, 12.1], "optB88-vdW": [10.6, 11.0, 11.3], "RPBE": [10.6, 11.0, 11.3], "range": [1.1, 0.9, 0.8], "range_without_RPBE": [1.1, 0.9, 0.8]}}, "backward": {"rev-vdW-DF2_zero_point_change_to_the_top_eV": -0.04, "rev-vdW-DF2_prefactor_over_the_top_at_300_°C_per_s": "2.5e+13", "log10_rate_constant_per_s": {"rev-vdW-DF2": [1.7, 3.8, 5.3], "r²SCAN+rVV10": [-0.3, 2.2, 3.9], "optB88-vdW": [2.5, 4.4, 5.8], "RPBE": [3.6, 5.4, 6.6], "range": [3.9, 3.2, 2.7], "range_without_RPBE": [2.8, 2.2, 1.9]}}}, "in_rev-vdW-DF2": {"apart": {"cyclo[C(CHC)CCCHCH]*": "C to 3 Ir; C to 2 Ir; C to 1 Ir", "CCHCHC(C)CHC*": "C to 3 Ir (×3); C to 1 Ir (×2)"}, "along_the_path": {"before": {"eV_against_the_top_on_the_structures_mesh": -0.1, "parting_C5–C6_Å": 1.5, "bonded": "C to 3 Ir (×2); C to 2 Ir"}, "top": {"eV_against_the_top_on_the_structures_mesh": 0.0, "parting_C5–C6_Å": 1.81, "bonded": "C to 3 Ir (×3)"}, "after": {"eV_against_the_top_on_the_structures_mesh": -0.11, "parting_C5–C6_Å": 2.19, "bonded": "C to 3 Ir (×3)"}}, "at_the_top": {"bonds_to_the_slab_Å": {"C1–Ir(s)": [2.03, 2.04, 2.09], "C5–Ir(s)": [2.03, 2.06, 2.11], "C6–Ir(s)": [2.01, 2.18, 2.23]}, "own_bonds_Å": {"C1–C2": 1.45, "C2–C4": 1.39, "C4–C5": 1.47, "C5–C6": 1.81, "C6–C7": 1.45, "C4–C9": 1.43, "C7–C9": 1.37}, "bader_charge_e": -0.78, "bader_charges_e": {"C1": -0.37, "C2": 0.02, "C4": 0.03, "C5": -0.34, "C6": -0.33, "C7": 0.02, "C9": 0.0}, "work_function_eV": {"clean": 5.75, "with_it": 4.75}, "d_band_centre_of_the_bonded_atoms_when_clean_eV": -2.13, "largest_move_of_a_slab_atom_Å": 0.2, "wavenumbers_cm-1": "36 105 175 232 278 319 360 398 407 468 526 601 635 704 724 771 815 892 977 1059 1082 1106 1180 1257 1310 1440 1452 3073 3102 3125", "structure_Å": "C1 0.00 0.00 1.36; C2 0.58 0.22 2.66; H3 -0.03 0.47 3.53; C4 1.98 0.27 2.67; C5 2.57 0.07 1.34; C6 4.17 0.89 1.52; C7 4.14 1.07 2.96; H8 5.00 1.49 3.46; C9 2.96 0.76 3.59; H10 2.78 0.92 4.65; Ir(s) -1.43 -0.78 0.15; Ir(s) 1.31 -0.82 0.02; Ir(s) -0.08 1.64 0.07; Ir(s) 4.08 -0.84 0.19; Ir(s) 2.65 1.69 0.08; Ir(s) 5.43 1.59 0.10"}}, "doubts": ["Some of these results are doubtful; see the notes after them."], "notes_on_the_results": {"doubts": ["On a rigid slab the saddle has no imaginary mode, so its lowest one is left out of the rates."]}, "run_times": ["a search for a fragment's poses with the learned potential PET-MAD (106 atoms): 796 s on 16 vCPUs (AMD EPYC).", "a search for a step's saddles with the learned potential PET-MAD (106 atoms): 1,332 s on 16 vCPUs (AMD EPYC).", "rev-vdW-DF2 search for a saddle and its ends in our DFT code, with the learned potential PET-MAD choosing the steps, 2 runs (106 atoms): 929 to 1,068 s each on 16 vCPUs (AMD EPYC).", "rev-vdW-DF2 relaxation of a slab in our DFT code (96 atoms): 58 s on 16 vCPUs (AMD EPYC).", "rev-vdW-DF2 single point on a slab in our DFT code, with a search for lower electronic states, 3 runs (96 to 106 atoms): 37 to 610 s each on 16 vCPUs (AMD EPYC).", "r²SCAN+rVV10 single point on a slab in our DFT code, with a search for lower electronic states, 2 runs (96 to 106 atoms): 276 to 394 s each on 16 vCPUs (AMD EPYC).", "optB88-vdW single point on a slab in our DFT code, with a search for lower electronic states, 2 runs (96 to 106 atoms): 70 to 124 s each on 16 vCPUs (AMD EPYC).", "RPBE single point on a slab in our DFT code, with a search for lower electronic states, 2 runs (96 to 106 atoms): 52 to 88 s each on 16 vCPUs (AMD EPYC).", "searches for saddles and their ends with a learned potential, and not DFT (106 atoms): 20 s on one shared H100.", "rev-vdW-DF2 force constants of an adsorbate by finite differences in our DFT code, 2 runs (106 atoms): 941 to 1,052 s each on 16 vCPUs (AMD EPYC)."]}